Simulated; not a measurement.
{"series": "Sb in place of the X (X is the site's own atom), at the dangling bond that H113 leaves in a stack of SiO₂ on Si(001) (model 3), and in stacks of the same bonding, by the channel's share of Ge", "what_changes": "the channel's share of Ge", "about": "These values are gathered from the members' own records, and the series may have further members that aren't given here. A pair of members is compared in the methods that have both. The methods disagree on it if two put it in opposite orders, each by more than any stated margin, and it's otherwise too close to tell if one is within that margin. Signs are counted likewise. A percentage is null where the mean size is within the margin. Agreement between methods doesn't show that they're right.", "quantities": [{"quantity": "the energy that passivation takes up, in eV, with atoms exchanged with their elements and the Fermi level at mid-gap in the material that each member names", "methods_and_checks": [{"for": ["25%: a dangling bond on Si, backed by three O, with Si₀.₇₅Ge₀.₂₅"], "about": "Plane-wave PAW DFT, with waves that fade out about a cutoff of 510 eV and end at 561, the one k-point (¼, ¼, ¼) and 0.01 eV of Gaussian smearing. The meta-GGA r²SCAN and the screened hybrid HSE06 each relaxed all the atoms, at a fixed lattice. The learned potential PET-MAD proposed the forms. Each defect is in its lowest held charge, and a group such as OH is whole unless a note says otherwise. A layer's band edges are calculated apart, in the same functional on a k-mesh, and lined up by the potential at its inner atoms. They are the bulk material's, and lack a thin layer's confinement, though a monolayer's are those of the lone sheet. A crystal's have r²SCAN's shift from spin–orbit coupling, which nothing else has, and a glass's lie in the tails of its bands. Against 10 measured activation energies of H₂'s reaction with dangling bonds and of the H's loss, with zero-point terms, HSE06 was 0.35 eV off on average (16% of their size). That missed our marks, but beat predicting no change between like cases. The others' mean misses were: HISS 0.36 eV (17%), r²SCAN 0.39 eV (18%). At the Si and Ge of a channel, its barriers counted from H₂ in the gas were on average 0.33 eV too low (21%), and its energies to free an H atom 0.48 eV too high (18%). Some of the measured barriers count from H₂ dissolved in the oxide, which could move that first error by 0.1 eV (6%) either way. Those are all in Si, SiGe, SiC or SiO₂, and no other material's, passivant's or step's energy was checked. r²SCAN's anharmonic X–H stretches were on average 2.6% from 12 measured ones, some of them on free surfaces. That failed our check, as it did no better between like cases than predicting no change. Against 10 measured levels of dangling bonds at Si and SiC under SiO₂, HSE06 was 0.58 eV off on average (28% of the gap). That failed our check, as it did no better between like cases than predicting no change. On Si its +1/0 levels were on average 0.31 eV too low (28%), and its 0/−1 levels 0.13 eV too high (12%). On SiC those of a C adatom over a second-layer C, which may not be the measured centre, were 2.01 eV too high (62%). Against 46 measured levels of main-group defects in bulk crystals, placed in the middle of such stacks' channels, HSE06 gave a value for 43, and was 0.13 eV off on average (7% of the gap). That missed our marks, but beat predicting no change between like cases. Against 24 measured levels of transition metals placed likewise, HSE06 was 0.18 eV off on average (13% of the gap). That passed our check. Against 9 measured levels in insulators, which are less surely assigned, HSE06 gave a value for 7, and was 0.54 eV off on average (8% of the insulator's calculated gap), mostly too low. That missed our marks, but beat predicting no change between like cases. Against 36 measured valence offsets at insulators, HSE06 was 0.73 eV off on average (36% of their size), mostly too low. That missed our marks, but beat predicting no change between like cases. HSE06's isotropic hyperfine couplings were a median of 22% from 9 measured ones. That missed our marks, but beat predicting no change between like cases. On SiO₂ on strained Si₀.₇₅Ge₀.₂₅(001): The disorder of so small a cell leaves a built-in field of about 0.5 V/nm in the film, in HSE06, which shifts its levels with depth. The alloy's order has two planes of pure Si and two of half Ge in turn, which a trend with depth will follow. The three planes beside interface 2 have no Ge."}, {"for": ["50%: a dangling bond on Si, backed by three O, with Si₀.₅Ge₀.₅"], "about": "Plane-wave PAW DFT, with waves that fade out about a cutoff of 510 eV and end at 561, the one k-point (¼, ¼, ¼) and 0.01 eV of Gaussian smearing. The meta-GGA r²SCAN and the screened hybrid HSE06 each relaxed all the atoms, at a fixed lattice. The learned potential PET-MAD proposed the forms. Each defect is in its lowest held charge, and a group such as OH is whole unless a note says otherwise. A layer's band edges are calculated apart, in the same functional on a k-mesh, and lined up by the potential at its inner atoms. They are the bulk material's, and lack a thin layer's confinement, though a monolayer's are those of the lone sheet. A crystal's have r²SCAN's shift from spin–orbit coupling, which nothing else has, and a glass's lie in the tails of its bands. Against 10 measured activation energies of H₂'s reaction with dangling bonds and of the H's loss, with zero-point terms, HSE06 was 0.35 eV off on average (16% of their size). That missed our marks, but beat predicting no change between like cases. The others' mean misses were: HISS 0.36 eV (17%), r²SCAN 0.39 eV (18%). At the Si and Ge of a channel, its barriers counted from H₂ in the gas were on average 0.33 eV too low (21%), and its energies to free an H atom 0.48 eV too high (18%). Some of the measured barriers count from H₂ dissolved in the oxide, which could move that first error by 0.1 eV (6%) either way. Those are all in Si, SiGe, SiC or SiO₂, and no other material's, passivant's or step's energy was checked. r²SCAN's anharmonic X–H stretches were on average 2.6% from 12 measured ones, some of them on free surfaces. That failed our check, as it did no better between like cases than predicting no change. Against 10 measured levels of dangling bonds at Si and SiC under SiO₂, HSE06 was 0.58 eV off on average (28% of the gap). That failed our check, as it did no better between like cases than predicting no change. On Si its +1/0 levels were on average 0.31 eV too low (28%), and its 0/−1 levels 0.13 eV too high (12%). On SiC those of a C adatom over a second-layer C, which may not be the measured centre, were 2.01 eV too high (62%). Against 46 measured levels of main-group defects in bulk crystals, placed in the middle of such stacks' channels, HSE06 gave a value for 43, and was 0.13 eV off on average (7% of the gap). That missed our marks, but beat predicting no change between like cases. Against 24 measured levels of transition metals placed likewise, HSE06 was 0.18 eV off on average (13% of the gap). That passed our check. Against 9 measured levels in insulators, which are less surely assigned, HSE06 gave a value for 7, and was 0.54 eV off on average (8% of the insulator's calculated gap), mostly too low. That missed our marks, but beat predicting no change between like cases. Against 36 measured valence offsets at insulators, HSE06 was 0.73 eV off on average (36% of their size), mostly too low. That missed our marks, but beat predicting no change between like cases. HSE06's isotropic hyperfine couplings were a median of 22% from 9 measured ones. That missed our marks, but beat predicting no change between like cases. For SiO₂ on strained Si₀.₅Ge₀.₅(001), the HSE06 barrier for electrons from Si₀.₅Ge₀.₅ into amorphous SiO₂, as a mean over its interfaces, is 0.70 eV (23%) under one laboratory's measurement. On SiO₂ on strained Si₀.₅Ge₀.₅(001): The disorder of so small a cell leaves a built-in field of about 0.5 V/nm in the film, in HSE06, which shifts its levels with depth."}], "members": [{"member": "25%: a dangling bond on Si, backed by three O, with Si₀.₇₅Ge₀.₂₅", "note": "Bare: In r²SCAN the search found a lower electronic state for charge −1, whose energy is given without a relaxation of its own. Bare: In charge 0 the atoms ended in different forms in HSE06 and r²SCAN, so part of their difference is one of structure.", "HSE06": 1.47, "HISS": 1.64, "r²SCAN": 1.5}, {"member": "50%: a dangling bond on Si, backed by three O, with Si₀.₅Ge₀.₅", "HSE06": 1.46, "HISS": 1.62, "r²SCAN": 1.49}], "agreement": {"margin": 0.05, "all methods": {"on_each_member's_sign": {"agree": 2, "disagree": 0}, "on_each_pair's_order": {"agree": 0, "disagree": 0, "too_close_to_tell": 1}}, "HISS against HSE06": {"on_each_member's_sign": {"agree": 2, "disagree": 0}, "on_each_pair's_order": {"agree": 0, "disagree": 0, "too_close_to_tell": 1}, "mean_difference": 0.165, "mean_absolute_difference_as_percent_of_the_mean_size": 11.3, "mean_absolute_difference_in_changes_between_members_as_percent_of_their_mean_size": null}, "r²SCAN against HSE06": {"on_each_member's_sign": {"agree": 2, "disagree": 0}, "on_each_pair's_order": {"agree": 0, "disagree": 0, "too_close_to_tell": 1}, "mean_difference": 0.03, "mean_absolute_difference_as_percent_of_the_mean_size": 2.0, "mean_absolute_difference_in_changes_between_members_as_percent_of_their_mean_size": null}}}]}